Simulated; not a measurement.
{"formula": "Sr2LaPaAs4", "space_group": "P2/m", "property": "Bader charges", "method": {"name": "r²SCAN+rVV10, with Bader's analysis of the density", "program": "our DFT code", "known_error": "In our tests on over 100 crystals, our DFT code's and VASP's mean charges of an element differed by 0.01 e in the median, and by about 0.3 e at most, in perchlorates, where our DFT code's match a calculation with all the electrons."}, "notes": ["A Bader charge is not an oxidation state: in a salt it's usually smaller, and in an alloy it also counts how the atoms share the space.", "Our own script averages the atoms' charges, and gives any maximum of the density on a bond between two like atoms of a non-metal or metalloid to those atoms.", "The values leave out spin–orbit coupling.", "The remaining notes are on the crystal's structure and ground state.", "Few compounds of Pa have been made, so a missing competing phase is likelier than usual."], "caution": "The crystal's structure or ground state is in some doubt; see the notes after the results.", "structure": {"cell": {"a": 7.496, "b": 4.331, "c": 7.526, "beta": 109.23}, "sites": [["Sr", "1a", 0, 0, 0], ["Sr", "1e", 0.5, 0.5, 0], ["La", "1f", 0, 0.5, 0.5], ["Pa", "1g", 0.5, 0, 0.5], ["As", "2m", 0.2614, 0, 0.7252], ["As", "2n", 0.2749, 0.5, 0.2801]], "relaxed_in": "r²SCAN+rVV10", "starting_structure": "a calculated one from the Alexandria database"}, "values": {"mean_charges_e": {"Sr": 1.43, "La": 1.67, "Pa": 1.93, "As": -1.61}, "mean_basin_volumes_Å3": {"Sr": 20.0, "La": 22.5, "Pa": 22.0, "As": 36.6}}, "ground_state": {"method": "r²SCAN+rVV10", "program": "our DFT code", "energy_above_hull_meV_per_atom": 17, "magnetic_order": "none"}, "notes_on_the_results": {"notes": ["The remaining notes are on the crystal's structure and ground state.", "At its size, the gap in r²SCAN+rVV10 is typically 20 to 40% too narrow, by our tests, and can be under half the real one."]}, "run_times": {"this_property": ["Our DFT code, r²SCAN+rVV10 single point with Bader charges (8 atoms, 168 k-points): 44 s on 4 vCPUs (Intel Xeon)."]}}